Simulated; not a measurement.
{"formula": "Li2NiO2", "space_group": "Immm", "property": "relaxed structure and formation energy", "method": {"name": "r²SCAN+U (U = 2.4 eV on Ni)", "program": "dft", "known_error": "On oxides and halides with a U in our tests, it missed measured formation enthalpies by 0.03 eV per atom and volumes by 1% on average. Its competing phases and elements may have used any of our builds. Put on one zero, their energies agreed within 0.13 meV per atom in nine of ten, but about one magnetic run in fifty ended in another state."}, "notes": ["A learned potential took the relaxation's first steps, and DFT finished it. No distortion of lower symmetry was looked for, except any that an order of spins or orbitals brings, so the crystal may be unstable against one.", "The hull is built from a list of measured and predicted phases of these elements, in the same method. Most of those were relaxed by a learned potential and then loosely by DFT, which in a few left the potential's cell as it was.", "The energies of the metals with a U, and of O₂, F₂ and Cl₂, each have a shift that is fitted to measured formation enthalpies.", "The formation energy is relative to bcc Li, Ni's fitted energy and O₂'s fitted energy.", "A real form can lie above another if it is made at high pressure or temperature. DFT can also misrank two forms, as r²SCAN puts rutile above anatase, and hcp Co above bcc.", "In a compound of low-spin Fe, Co or Ni without moments, the gap in r²SCAN+U can be too wide as well as too narrow."], "values": {"formation_energy_eV_per_atom": -1.657, "energy_above_hull_meV_per_atom": 56, "band_gap_eV": 2.15, "gap_is_direct": false, "least_direct_gap_eV": 2.59, "density_g_per_cm3": 3.76, "volume_Å3_per_atom": 9.23, "magnetic_order": "none", "dimensions_of_bonding": 3, "is_polar": false, "nearest_neighbours_Å": {"Ni–O": 1.88, "Li–O": 1.94}, "neighbours": {"Li": "4 O (2 at 1.94 and 2 at 1.97 Å) [LiO₄, with angles of 89, 101 and 149°]", "Ni": "4 O at 1.88 Å [NiO₄ square, angles 85 to 95°]", "O": "2 Ni at 1.88 Å and 4 Li (2 at 1.94 and 2 at 1.97 Å)"}, "shortest_distances_of_other_pairs_Å": {"Li–Li": 2.49, "Li–Ni": 2.67, "Ni–Ni": 2.77}, "lowest_mixture_of_other_formulas": [{"formula": "Li2O", "space_group": "Fm-3m", "share_of_atoms": 0.6, "formation_energy_eV_per_atom": -2.031, "structure_is_from": "the Materials Project"}, {"formula": "NiO", "space_group": "Fm-3m", "share_of_atoms": 0.4, "formation_energy_eV_per_atom": -1.234, "structure_is_from": "the Materials Project"}], "energy_above_that_mixture_meV_per_atom": 55}, "measured": ["Measured at an unlisted temperature: a = 2.779 Å, b = 3.743 Å and c = 9.026 Å (Rieck and Hoppe, Zeitschrift für anorganische und allgemeine Chemie 392, 193, 1972; COD 1538527). The relaxed volume is 1.7% smaller. In the measured cell, the relaxed fractional coordinates put every atom within 0.06 Å of its measured place.", "Measured: volume 9.39 Å³/atom (diffraction)."], "structure": {"cell": {"a": 2.769, "b": 3.738, "c": 8.918}, "sites": [["Li", "4i", 0, 0, 0.2995], ["Ni", "2a", 0, 0, 0], ["O", "4j", 0.5, 0, 0.1423]], "relaxed_in": "r²SCAN+U (U = 2.4 eV on Ni)", "before_relaxation": {"source": "a measured one from the Crystallography Open Database", "space_group": "Immm", "cell": {"a": 2.779, "b": 3.743, "c": 9.026}, "sites": [["Li", "4i", 0, 0, 0.293], ["Ni", "2a", 0, 0, 0], ["O", "4j", 0.5, 0, 0.144]]}}, "notes_on_the_results": {"notes": ["Through its 4 O, Li shares edges with 4 Li and 1 Ni, and corners with 4 Li (Li–O–Li 89 to 149°) and 6 Ni. Through its 4 O, Ni shares edges with 2 Li and 2 Ni, and corners with 12 Li.", "The crystal lies 56 meV per atom above another structure of this formula, one from the Materials Project in space group P-3m1. That structure has a formation energy of −1.713 eV per atom and 8.3 Å³ per atom, and is listed with 5 atoms in its primitive cell. On its own mesh of k-points, that structure's gap is 3.8 eV in r²SCAN+U (a full calculation may find another magnetic order, and a gap that differs by about 1 eV). The Materials Project or the COD lists a sample in that space group.", "The relaxed crystal is itself among the listed phases, one from the Materials Project, and the Materials Project or the COD lists a sample in its space group.", "This is the lowest state found from five collinear starts. With the two compared states relaxed and with the full k-points, this state lies 145 meV per Ni below parallel spins. Of the final runs with clear moments, the lowest is antiferromagnetic, with moments of up to 1.6 μB, and lies 142 meV per Ni above the ground state.", "Occupations of the d shells' natural orbitals, out of 1 for each spin, with U = 2.4 eV on Ni: Ni, 1.00 × 3, 0.91, 0.35 in both spins.", "The band gap is indirect, from the zone-boundary point k = (0, 0, 1) to a point near k = (0.28, 0.01, 1). The least direct gap lies at the zone-boundary point k = (0.5, 0.5, 0.5). Here k is in the reciprocal axes of the conventional cell."]}, "run_times": {"relaxation_and_ground_state": ["r²SCAN+U single point, 6 runs (5 atoms): from 5 s (972 k-points) to 24 s (576 k-points, spin-polarised, light settings) on 4 vCPUs, summing to 80 s.", "r²SCAN+U single point, 3 runs (10 atoms, 288 k-points, spin-polarised, light settings): 14 to 18 s each on 16 vCPUs (Intel Xeon), summing to 48 s.", "r²SCAN+U relaxation, 3 runs (5 atoms, 200 k-points): from 9 s (8 steps) to 30 s (spin-polarised, 8 steps) on 4 vCPUs, summing to 59 s.", "r²SCAN+U relaxation, 4 runs (spin-polarised): from 9 s (10 atoms, 120 k-points, 8 steps) to 33 s (10 atoms, 420 k-points, 2 steps) on 16 vCPUs (Intel Xeon), summing to 66 s.", "r²SCAN+U single point with band energies, 3 runs (5 atoms, 972 k-points): from 6 s (bands at 15 k-points) to 7 s (bands at 42 k-points) on 4 vCPUs (AMD EPYC), summing to 20 s.", "Together these used 41 vCPU-minutes."]}}